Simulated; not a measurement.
{"formula": "SrMn3Al9", "space_group": "C2/m", "property": "magnetic moments under pressure", "method": {"name": "r²SCAN, from cells of slightly less and more volume with the shape and atoms relaxed, at 0 K", "program": "dft", "known_error": "In our tests of r²SCAN on three strongly magnetic metals, the net moment's fall with pressure was within 12% of the measured one in two of them, but three times too small in YFe₂, and in 29 crystals whose d ln m/d ln V was 1 or more, another meta-GGA found no magnetic order in half, and typically differed by a factor of two in the rest."}, "notes": ["The remaining notes are on the crystal's structure and ground state.", "r²SCAN can give a metal moments that are too large, or that the real one lacks, and can choose the wrong order."], "structure": {"cell": {"a": 5.184, "b": 13.022, "c": 6.872, "beta": 111.46}, "sites": [["Sr", "2a", 0, 0, 0], ["Mn", "2d", 0, 0.5, 0.5], ["Mn", "4e", 0.25, 0.25, 0], ["Al", "2c", 0, 0, 0.5], ["Al", "8j", 0.1019, 0.3834, 0.2237], ["Al", "8j", 0.1789, 0.1768, 0.3456]], "relaxed_in": "r²SCAN", "starting_structure": "a calculated one, made by putting other elements into a structure from the Materials Project or the Crystallography Open Database and relaxing it with the learned potential PET-OMat"}, "values": {"log_moment_slope_with_log_volume": 1.23, "hydrostatic_bulk_modulus_GPa": 77.6}, "ground_state": {"method": "r²SCAN", "program": "dft", "energy_above_hull_meV_per_atom": 31, "magnetic_order": "antiferromagnetic"}, "notes_on_the_results": {"notes": ["With 2% less and more volume (steps of 0.02 in ln V), and the shape and atoms relaxed, in the same magnetic order, the pressure changes by +1.62 and −1.48 GPa, which is a bulk modulus of 77.6 GPa. Each 1% of volume changes a by 0.36%, b by 0.33% and c by 0.32%, and the angles too.", "The integral of the spin density's size, which is 0.85 μB per atom, changes by −2.51% when squeezed and by +2.41% when stretched, so d ln m/d ln V is 1.23.", "The remaining notes are on the crystal's structure and ground state.", "Against the structure on which the magnetic orders were first compared, the lowest one's relaxation shifts atoms by up to 0.04 Å."]}, "run_times": {"this_property": ["r²SCAN relaxation in a fixed cell, 7 runs (26 atoms, 216 k-points, spin-polarised): from 27 s (2 steps) to 96 s (4 steps) on 16 vCPUs, summing to 5.4 min."]}}